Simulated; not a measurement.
{"subject": "Diffusion of one Al adatom on Ni(111) under 3% of biaxial tension", "series": ["Adatoms on Ni(111) under 3% of biaxial tension, in which the adatom changes", "Al adatoms on Ni(111), under strain, in which the biaxial strain changes"], "substrate": "The cell has Ni₆₄ and one adatom, in 10.35 × 10.35 Å at 60°, and is 22.0 Å high. It was cut from the fcc crystal (a = 3.554 Å in RPBE), with close-packed rows along x, and its lowest 32 atoms are held. In RPBE the slab's moments of over 0.3 μB are all parallel. The clean slab was relaxed in each semilocal method, also from one random shake, which found nothing lower by over 0.02 eV. No other reconstruction was tried, whatever the real face does.", "method": {"RPBE": "Plane-wave PAW in the DFT code, with a cutoff of 420 eV (the middle of a smooth one), 3 × 3 k-points centred on Γ, Gaussian smearing of 0.15 eV extrapolated to zero, and a dipole correction. Spin is collinear, with a free moment. Each site and saddle is converged to 0.03 eV/Å on DFT's own forces, and each saddle's DFT curvature along its path is negative or nearly zero, unless a doubt says otherwise. Forces had an SCF tolerance of 1e-6 eV an atom, which is looser than the default. Each energy had the default, and the program's search for lower electronic states. In a magnetic slab that search keeps the order of the slab's moments.", "r²SCAN+rVV10": "Converged in the same way at its own lattice constant (-2.5%), with a cutoff of 510 eV. Its points began at RPBE's, and it had no search of its own for other sites or paths.", "search": "The learned potential PET-OMat-S v1.0.0, corrected to this case's 9 RPBE points, proposed the structures. From 6 unlike places it found 2 sites and traced 2 paths between sites, and 4 exchanges with one surface atom, of which DFT followed the lowest if it came within about 0.6 eV of the hops. Every energy here is DFT's, but which sites a saddle joins, and the stability of each point in other directions, rest on that corrected potential. An exchange that DFT didn't follow can still end far below the adatom's lowest site.", "left_out": "The energies have no zero-point or thermal part, and no spin–orbit coupling. The cell is neutral, and the surface has no defects but those named."}, "known_errors": ["No measurement on a strained, capped, alloyed or partly covered metal was compared. Against 87 measured barriers on flat faces, mostly of metals, r²SCAN+rVV10's median error is 26% (0.08 eV), more often too high than too low, which misses our mark of 20%. Between cases that share an adatom or a substrate and differ by over 0.1 eV, it has the right order in 169 of 186 pairs, with a mean error of 47% of the mean difference. The measurements have errors too, and those of different laboratories sometimes differ severalfold. On the 67 that all three have, the median errors are 25% in r²SCAN+rVV10, 26% in PBEsol and 19% in RPBE.", "Against 26 measured adsorption energies of metal atoms, nearly all on metals, r²SCAN+rVV10's median error is 26% (0.53 eV; always guessing the measured median gives 15%), and it binds too strongly in 21. That misses our mark of 10%.", "A harder search from other starts, begun on another potential, was made for 24 random cases of this sort. It changed none of 31 barriers by over 0.03 eV, and 2 more had a value in only one of the searches. Rearranged structures are only met by chance, and it met one over 0.1 eV below the usual search's lowest in 1 of those cases. In one its lowest site was 1.6 eV (20%) higher.", "In 15 random cases on flat metals, two more layers with a finer k-mesh and more vacuum changed barriers by a mean of 0.01 eV (2% of their mean size) and at most 0.03 eV, and adsorption energies by a mean of 0.04 eV (1% or less of their mean size) and at most 0.14 eV. In 1 case the larger cell gave no barrier. In one more the two cells' lowest sites were unlike structures, 2.8 eV apart.", "In 11 random cases on flat metals, a wider cell changed barriers by a mean of 0.01 eV (3% of their mean size) and at most 0.07 eV, and adsorption energies by a mean of 0.04 eV (1% of their mean size) and at most 0.11 eV. In one more the two cells' lowest sites were unlike structures, 1.1 eV apart."], "meanings": "An adsorption energy is from the clean slab and the free atom, and is negative where the atom binds. A barrier for hopping is the highest saddle on the lowest route that was found from the adatom's lowest site to a copy of it, less that site's energy. A structure counts as rearranged, and not as a site, if an atom of the slab has left its place, or if the adatom lies over 2 Å below where it would touch the slab from above (by covalent radii).", "energies_eV": {"barrier for hopping, in the easiest direction": {"RPBE": 0.088, "r²SCAN+rVV10": 0.096}, "adsorption energy": {"RPBE": -3.541, "r²SCAN+rVV10": -4.169}}, "rates_per_second": {"about": "At 25, 100, 250 and 400 °C, for crossing one copy of that saddle from the site that its barrier counts from, by transition-state theory with no tunnelling or recrossing. Every method takes RPBE's prefactors, which treat the adatom alone, on a held slab, as a quantum harmonic oscillator. The prefactors haven't been checked against measurements, and an error of 0.1 eV in a barrier changes a rate 49-fold at 25 °C and 5.6-fold at 400 °C.", "hopping, in the easiest direction": {"prefactor": "3.2e12, 3.2e12, 3.2e12, 3.2e12 (from vibrations of 4.2, 4.3 and 8.0 THz at the site, and 5.6 and 8.0 THz across the saddle)", "RPBE": "1.0e11, 2.1e11, 4.5e11, 7.0e11", "r²SCAN+rVV10": "7.6e10, 1.6e11, 3.8e11, 6.1e11"}}, "routes_in_RPBE": {"barrier for hopping, in the easiest direction": "Routes of this height span the whole plane. On the corrected potential one of them has 2 moves, of 1.5 and 1.5 Å, and advances by (-2.6, 0.0) Å."}, "sites_and_saddles_in_RPBE": {"lowest site": {"place": "an hcp hollow (above an atom of the second layer)", "nearest_neighbours_A": "3 Ni at 2.36", "height_over_the_clean_slab's_outermost_atom_A": 1.77, "most_displaced_atom_of_the_slab": "Ni, by 0.07 Å", "adatom's_Bader_charge_e": 0.96, "adatom's_Hirshfeld_moment_muB_along_the_top_layer's": -0.05, "change_in_the_work_function_eV": -0.29, "atoms_around_the_adatom_A": "Al 0.00 0.00 0.00; Ni 1.35 0.78 -1.76; Ni -1.36 0.78 -1.76; Ni 0.00 -1.57 -1.76; Ni 0.00 2.98 -1.75; Ni 2.58 -1.49 -1.75; Ni -2.59 -1.49 -1.75; Ni 0.00 0.00 -3.75"}, "saddle of the hop": {"energy_over_the_lowest_site_eV": 0.088, "place": "a bridge", "nearest_neighbours_A": "2 Ni at 2.30, 1 Ni at 2.66", "height_over_the_clean_slab's_outermost_atom_A": 1.78, "most_displaced_atom_of_the_slab": "Ni, by 0.12 Å", "adatom's_Bader_charge_e": 0.91, "adatom's_Hirshfeld_moment_muB_along_the_top_layer's": -0.06, "change_in_the_work_function_eV": -0.28, "adatom's_rough_share_of_the_motion_along_the_path": 0.96, "atoms_around_the_adatom_A": "Al 0.00 0.00 0.00; Ni 0.60 1.28 -1.81; Ni -0.81 -1.16 -1.81; Ni 1.77 -1.02 -1.71; Ni -2.00 1.16 -1.71; Ni 3.14 1.19 -1.77; Ni 0.54 -3.32 -1.77; Ni -0.75 0.43 -3.77; Ni -0.76 3.45 -1.77; Ni -3.36 -1.07 -1.77"}, "other site 1": {"energy_over_the_lowest_site_eV": 0.047, "place": "an fcc hollow (above no atom of the second layer)", "nearest_neighbours_A": "3 Ni at 2.37", "height_over_the_clean_slab's_outermost_atom_A": 1.82, "most_displaced_atom_of_the_slab": "Ni, by 0.04 Å", "adatom's_Bader_charge_e": 0.93, "adatom's_Hirshfeld_moment_muB_along_the_top_layer's": -0.07, "change_in_the_work_function_eV": -0.29, "atoms_around_the_adatom_A": "Al 0.00 0.00 0.00; Ni 0.00 1.53 -1.81; Ni 1.32 -0.77 -1.81; Ni -1.33 -0.77 -1.81; Ni 2.58 1.49 -1.80; Ni -2.59 1.49 -1.80; Ni 0.00 -2.99 -1.80; Ni 1.29 0.74 -3.81; Ni -1.29 0.74 -3.81; Ni 0.00 -1.49 -3.81"}}, "clean_surface": {"work_function_eV": {"RPBE": 4.76, "r²SCAN+rVV10": 4.82}, "top_layer's_d_band_centre_from_the_Fermi_level_eV": {"RPBE": {"Ni": -1.34}}, "largest_Hirshfeld_moment_of_an_atom_muB": {"RPBE": 0.72, "r²SCAN+rVV10": 0.87}}, "free_atom": {"moment_muB": {"RPBE": 1.0, "r²SCAN+rVV10": 1.0}}, "run_times": ["r²SCAN+rVV10 relaxation of a bulk metal in the DFT code (1 atoms): 9 s on 8 vCPUs (AMD EPYC).", "r²SCAN+rVV10 relaxation of a clean slab (64 atoms): 674 s on 16 vCPUs (AMD EPYC).", "RPBE relaxation of a bulk metal in the DFT code (1 atoms): 8 s on 8 vCPUs (AMD EPYC).", "RPBE relaxation of a clean slab, 2 runs (64 atoms): 36 to 296 s each on 16 vCPUs (AMD EPYC, AMD EPYC 9755).", "search for sites and paths on the learned potential PET-OMat-S v1.0.0 (65 atoms): 85 s on 8 vCPUs (Intel Xeon).", "RPBE single points that steer the search in the DFT code, 3 runs (65 atoms): 10 to 19 s each on one H100.", "search for sites and paths on the learned potential PET-OMat-S v1.0.0, corrected to the DFT points so far, 2 runs (65 atoms): 107 to 216 s each on 8 vCPUs (AMD EPYC).", "RPBE points that settle a minimum, and its search for lower states, in the DFT code, 2 runs (65 atoms): 27 to 31 s each on one H100.", "RPBE points that settle a saddle, and its search for lower states, in the DFT code (65 atoms): 34 s on one H100.", "RPBE single point of a clean slab, with the search for lower states, in the DFT code (64 atoms): 184 s on 16 vCPUs (AMD EPYC).", "RPBE states of a free atom in the DFT code (1 atoms): 41 s on 8 vCPUs (AMD EPYC).", "RPBE single points for the adatom's vibrations in the DFT code, 2 runs (65 atoms): 36 to 38 s each on one H100.", "r²SCAN+rVV10 single point of a clean slab, with the search for lower states, in the DFT code (64 atoms): 1,028 s on 16 vCPUs (AMD EPYC).", "r²SCAN+rVV10 states of a free atom in the DFT code (1 atoms): 249 s on 8 vCPUs (AMD EPYC).", "r²SCAN+rVV10 points that settle a minimum, and its search for lower states, in the DFT code, 2 runs (65 atoms): 64 to 68 s each on one H100.", "r²SCAN+rVV10 points that settle a saddle, and its search for lower states, in the DFT code (65 atoms): 51 s on one H100."]}